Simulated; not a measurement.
{"step": "Hf(NH)I4* + H* → Hf(NH)I3* + HI*", "face": "HfN(100)", "about": "Part of a network of reactions for the thermal atomic layer deposition of HfN on itself. The slab was cut from the crystal at rev-vdW-DF2's lattice (a = 4.529 Å), and is 6.9 Å thick, with its lowest 50% of atoms held and Hf and N outermost. In rev-vdW-DF2 it had the lowest surface energy of 6 endings with the film's own formula, of 6 low-index faces that aren't polar, each in its smallest cell. In rev-vdW-DF2's tests of this slab with Cl, CO and an adatom, a finer k-mesh than the energies' moved an energy of adsorption by up to 0.02 eV (1.1%), a wider cell (where the site was the same) by 0.01 eV (0.6%), and more held layers by 0.07 eV (3.0%), where the percentages are of those energies' mean size. Its low work function can bring the program's warning of density in the vacuum, but 7.5 Å more vacuum moved the energies of NH₃, NH₂ and Br by at most 0.001 eV (0.1% of their binding). Vibrations are taken on a rigid slab, so by the reduced mass the stretch of a bond to one of its N, other than H's, can be a quarter or more too low.", "method": "Plane-wave PAW DFT in our DFT code. rev-vdW-DF2 made the structures and vibrations, from starts that learned potentials proposed, and r²SCAN+rVV10, optB88-vdW and RPBE are single points on those structures. optB88-vdW is close kin to rev-vdW-DF2, so their agreement shows little, and RPBE has no dispersion, so it binds large fragments too weakly. A star marks what is adsorbed. Each fragment is alone in its cell on a clean face, where a film that grows is crowded and rough. Energies are electronic, with no zero-point energy unless they say so. The slab is Hf40N40, with its lowest 40 atoms held, in a cell of 1.03 nm² by 25 Å, with a dipole correction. Its k-mesh is 2×2 shifted for structures and 3×3 for energies, which are extrapolated from a Gaussian smearing of 0.2 eV. Each energy had a search for lower electronic states. rev-vdW-DF2's also tested for a magnet, and the other methods have spin only where it found one. Wavenumbers are with the slab held still, so by the reduced mass the stretch of a bond to one of its atoms is too low, by up to about half where that atom is much the lighter. Reactants and products are each at their lowest found, and apart, from runs that aren't among those timed here. Atoms count as bonded within 1.22 times the sum of their covalent radii plus 0.1 Å, and hollows of different stacking aren't told apart.", "search": "The learned potential PET-MAD began 36 scans and 80 guesses with the bonds half made, and refined the lowest, which it also tried at 24 other places. Another learned potential climbed from 32 copies of the lowest tops. DFT tried 1 of the lowest paths, and a lower one may exist. Moves between sites and conformers are taken to be faster than the step. One calculator jumped between all these structures, which is the likely cause of any warning on its trajectory's energy.", "known_errors": ["Against 15 barriers of small molecules on Ru, Rh, Ir and NiAl, derived from measurements (three are those of functionals that match molecular beams, one of them RPBE), the mean absolute error was 0.41 eV (46% of the mean size) in rev-vdW-DF2, 0.50 (55%) in r²SCAN+rVV10, 0.35 (39%) in optB88-vdW and 0.16 (18%) in RPBE. On average rev-vdW-DF2 put the 7 from the gas 0.56 eV (77%) too low, the 5 splittings on the surface 0.29 eV (31%) too low and the 3 recombinations 0.28 eV (22%) too high. In rev-vdW-DF2, 29 differences between them of over 0.2 eV (0.87 on average) were 58% off, and 86% had the right sign. So rev-vdW-DF2 missed our pass mark (0.2 eV and 25%, with differences under 50% off and 85% right in sign). RPBE met it. Trends between faces are barely tested. No measured case had a halogen, a precursor or a large ligand, or was on Mo or a silicide.", "In all 26 whole reactions that were checked against tabulated enthalpies (of metal halides, carbonyls and RuO₄), all four methods put the way from the gaseous precursor to the film too far uphill, by a mean 1.6 to 1.9 eV a molecule (47% to 57% of the mean size). Their spread doesn't show this error, and how it's shared among the steps is unknown.", "A random 162 steps were searched again on PET-MAD alone, about three times as hard and from another seed. In rev-vdW-DF2 its top was over 0.1 eV lower (about 14% of a typical barrier) in 24, and that much higher in 11. Only 10 of the lower ones were converged saddles that lead to the products, and those were at most 0.5 eV lower.", "As a test of the program alone, VASP made r²SCAN+rVV10 single points on the same structures for 1099 steps of smaller fragments without spin. Its barriers differed from our DFT code's by a mean 0.004 eV (0.6% of their mean size), and by at most 0.03."], "outcome": "On the lowest proposed path DFT couldn't converge this step's saddle, so the barrier is only an estimate, which may be too high or too low. The top is no stationary point: DFT relaxed it with its reacting coordinates held where PET-MAD's path was highest, and with springs on any other bond within the adsorbate that was about to part. Its distances from the slab were held too, as a first relaxation slid away from that point or was otherwise unsound. ", "in_rev-vdW-DF2": {"apart": {"Hf(NH)I4*": "Hf to 4 Hf and 1 N; I to 1 Hf (×3); N to 1 Hf", "H*": "H to 1 Hf", "Hf(NH)I3*": "Hf to 4 Hf and 1 N; I to 1 Hf (×3); N to 1 Hf"}, "at_the_top": {"bonds_to_the_slab_Å": {"Hf1–N(s)": [2.31], "Hf1–Hf(s)": [3.16, 3.39, 3.41, 3.46], "I3–Hf(s)": [2.94], "I4–Hf(s)": [2.94], "I5–Hf(s)": [3.14], "N6–Hf(s)": [2.09]}, "own_bonds_Å": {"Hf1–I2": 2.79, "Hf1–I3": 2.95, "Hf1–I4": 2.93, "Hf1–N6": 1.98, "N6–H7": 1.02, "I5–H8": 1.74}, "bader_charge_e": -1.2, "bader_charges_e": {"Hf1": 1.83, "I2": -0.58, "I3": -0.58, "I4": -0.58, "I5": -0.12, "N6": -1.42, "H7": 0.37, "H8": -0.14}, "work_function_eV": {"clean": 2.87, "with_it": 4.7}, "d_band_centre_of_the_bonded_atoms_when_clean_eV": 1.44, "largest_move_of_a_slab_atom_Å": 0.27, "wavenumbers_cm-1": "108i 1 25 30 34 39 57 68 80 90 98 110 115 132 155 184 227 296 433 494 606 615 1082 3424"}}, "notes": ["HI* has no energy, as it relaxed to H* + I*."], "run_times": ["a search for a fragment's poses with the learned potential PET-MAD (87 atoms): 470 s on 16 vCPUs (AMD EPYC).", "a search for a step's saddles with the learned potential PET-MAD (88 atoms): 2,975 s on 16 vCPUs (AMD EPYC).", "rev-vdW-DF2 search for a saddle and its ends in our DFT code, with the learned potential PET-MAD choosing the steps, 2 runs (88 atoms): 1,837 to 7,641 s each on 16 vCPUs (AMD EPYC, Intel Xeon).", "rev-vdW-DF2 relaxation of a slab in our DFT code (80 atoms): 41 s on 16 vCPUs (AMD EPYC).", "rev-vdW-DF2 single point on a slab in our DFT code, with a search for lower electronic states, 3 runs (80 to 88 atoms): 50 to 801 s each on 16 vCPUs (AMD EPYC, Intel Xeon).", "r²SCAN+rVV10 single point on a slab in our DFT code, with a search for lower electronic states, 2 runs (80 to 88 atoms): 185 to 299 s each on 16 vCPUs (AMD EPYC, Intel Xeon).", "optB88-vdW single point on a slab in our DFT code, with a search for lower electronic states, 2 runs (80 to 88 atoms): 68 to 190 s each on 16 vCPUs (AMD EPYC).", "RPBE single point on a slab in our DFT code, with a search for lower electronic states, 2 runs (80 to 88 atoms): 55 to 60 s each on 16 vCPUs (AMD EPYC).", "searches for saddles and their ends with a learned potential, and not DFT (88 atoms): 19 s on one shared H100.", "rev-vdW-DF2 relaxation of a held top in our DFT code, with the learned potential PET-MAD choosing the steps (88 atoms): 165 s on 16 vCPUs (AMD EPYC).", "rev-vdW-DF2 force constants of an adsorbate by finite differences in our DFT code, 2 runs (88 atoms): 453 to 633 s each on 16 vCPUs (AMD EPYC, Intel Xeon)."]}